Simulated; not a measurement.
{"formula": "Ti3Pd4Al", "space_group": "Pmma", "property": "Bader charges", "method": {"name": "r²SCAN, with Bader's analysis of the density", "program": "our DFT code", "known_error": "In our tests on over 100 crystals, our DFT code's and VASP's mean charges of an element differed by 0.01 e in the median, and by about 0.3 e at most, in perchlorates, where our DFT code's match a calculation with all the electrons."}, "notes": ["Sites are numbered by element in the order of the structure's list, and are given only where an element's atoms differ by 0.05 e or more.", "A Bader charge is not an oxidation state: in a salt it's usually smaller, and in an alloy it also counts how the atoms share the space.", "Our own script averages the atoms' charges, and gives any maximum of the density on a bond between two like atoms of a non-metal or metalloid to those atoms.", "Electrons between the atoms, as in an electride, count as an atom's unless the density has a maximum there.", "The remaining notes are on the crystal's structure and ground state.", "r²SCAN can give a metal moments that are too large, or that the real one lacks, and can choose the wrong order."], "caution": "The crystal's structure or ground state is in some doubt; see the notes after the results.", "values": {"mean_charges_e": {"Ti": 1.33, "Pd": -1.33, "Al": 1.3}, "charges_of_unlike_sites_e": {"Ti1": 1.38, "Ti2": 1.28, "Ti3": 1.35}, "mean_basin_volumes_Å3": {"Ti": 10.5, "Pd": 20.3, "Al": 9.3}}, "structure": {"cell": {"a": 9.107, "b": 5.675, "c": 4.719}, "sites": [["Ti", "2a", 0, 0, 0], ["Ti", "2e", 0.25, 0, 0.3992], ["Ti", "2f", 0.25, 0.5, 0.3988], ["Pd", "4h", 0, 0.2524, 0.5], ["Pd", "4k", 0.25, 0.2522, 0.8863], ["Al", "2b", 0, 0.5, 0]], "relaxed_in": "r²SCAN", "starting_structure": "a calculated one from the Alexandria database"}, "ground_state": {"method": "r²SCAN", "program": "our DFT code", "energy_above_hull_meV_per_atom": 42, "magnetic_order": "antiferromagnetic", "kind_of_order_is_decided_in_this_method": false}, "notes_on_the_results": {"notes": ["The remaining notes are on the crystal's structure and ground state.", "The magnetic order is undecided, since the lowest states are too close to rank with confidence."]}, "run_times": {"this_property": ["Our DFT code, r²SCAN single point with Bader charges (32 atoms, 192 k-points, spin-polarised): 89 s on 16 vCPUs (Intel Xeon)."]}}